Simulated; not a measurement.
{"formula": "Cs2HgCl2F2", "space_group": "I4/mmm", "property": "orbital make-up of the electronic states", "method": {"name": "r²SCAN+rVV10, with Löwdin's projections of the states", "program": "our DFT code", "known_error": "In our tests on 61 crystals, our DFT code and VASP agreed within 0.05 eV on a centre and 1 point on a share nine times in ten, but another choice of orbitals often changes a share by 10 to 60% of itself, and typically moves a centre by 0.1 eV, or by 0.3 for an early metal's d and 0.7 for a metal's p."}, "notes": ["Our DFT code projects the states on free atoms' orbitals, made orthogonal by Löwdin's method, and our own script averages over energy, so counts and shares are approximate.", "A shell's centre is the mean energy of the middle 80% of its filled states, over all its element's atoms, and its marks are the means around their 10% and 90% points. Its count includes its share of the bonds, so a formally empty shell has one too.", "What a shell has below the lowest energy that is counted, as in the 2s bands of N, O and F, is left out, so its count can be short.", "Energies are from the valence-band top, and states are counted down to −12 eV, or −17 for Cs 5p and Hg 5d. A shell may have gaps between its marks, so its centre is a mean and needn't be a level. Weight in a distant band can pull a mark far out, and the centre too.", "The shares of the highest filled and the lowest empty state are means over any states that are degenerate with them. Those within 0.3 eV can differ, since a flatter band nearby can outweigh that state.", "The empty d shell of Cs isn't projected on, so the other atoms' shares take in part of that weight.", "These states are calculated without spin–orbit coupling, which would split Cs 5p and Hg 5d.", "The remaining notes are on the crystal's structure and ground state.", "The gap of a halide in r²SCAN+rVV10 is typically 25 to 35% too narrow, by our tests."], "caution": "Some of these results are doubtful; see the notes after them.", "structure": {"cell": {"a": 4.865, "c": 15.812}, "sites": [["Cs", "4e", 0, 0, 0.3784], ["Hg", "2a", 0, 0, 0], ["Cl", "4e", 0, 0, 0.1578], ["F", "4c", 0, 0.5, 0]], "relaxed_in": "r²SCAN+rVV10", "starting_structure": "a calculated one, made by putting other elements into a structure from the Materials Project or the Crystallography Open Database and relaxing it with the learned potential PET-OMat"}, "values": {"filled_shells": {"Cs 5p": {"electrons_per_atom": 6.0, "centre_eV": -6.13, "lower_mark_eV": -6.5, "upper_mark_eV": -5.1}, "Hg 5d": {"electrons_per_atom": 9.9, "centre_eV": -4.76, "lower_mark_eV": -5.6, "upper_mark_eV": -2.4}, "Cl 3p": {"electrons_per_atom": 5.7, "centre_eV": -1.53, "lower_mark_eV": -3.8, "upper_mark_eV": -0.9}, "F 2p": {"electrons_per_atom": 5.8, "centre_eV": -2.0, "lower_mark_eV": -4.3, "upper_mark_eV": -1.1}}, "shares_within_0.3_eV_of_the_valence_band_top_percent": {"Cl 3p": 41, "F 2p": 34, "Hg 5d": 23, "the rest": 3}, "shares_within_0.3_eV_of_the_conduction_band_bottom_percent": {"Cl 3p": 25, "Hg 5d": 2, "F 2p": 1, "the rest": 72}, "shares_of_the_highest_filled_state_percent": {"Cl 3p": 49, "F 2p": 27, "Hg 5d": 23, "the rest": 2}, "shares_of_the_lowest_empty_state_percent": {"Cl 3p": 25, "Hg 5d": 2, "the rest": 73}}, "ground_state": {"method": "r²SCAN+rVV10", "program": "our DFT code", "energy_above_hull_meV_per_atom": 0, "magnetic_order": "none"}, "notes_on_the_results": {"notes": ["The highest energy at which Cs 5p holds most of the states is −5.76 eV, and the next band begins 0.15 eV above that.", "The rest of the states lies in shells that aren't named, such as most elements' outer s, or in no orbital, as between the atoms. At the conduction-band bottom it is so large that the named shells are a poor description. Most metals' empty p shells aren't projected on, so their neighbours' counts and shares take in part of that weight."]}, "run_times": {"this_property": ["Our DFT code, r²SCAN+rVV10 single point with density of states (7 atoms, 6×6×6 k-mesh, 12×12×12 k-mesh for the density of states): 17 s on 16 vCPUs (Intel Xeon)."]}}